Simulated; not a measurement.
{"formula": "NbNiRuIr", "space_group": "Pmmm", "property": "plasma frequency and Fermi velocity", "method": {"name": "r²SCAN", "program": "The DFT code and BoltzTraP2 26.3.1", "known_error": "In our tests on 28 metals, its plasma frequencies missed the measured ones by 13% in the median and were mostly too high, most of all in the magnets Fe and FeSn, at 1.7 and 2.6 times the measured."}, "notes": ["BoltzTraP2 interpolated the bands from 588 irreducible k-points. The sums over the Fermi surface are at 300 K, without spin–orbit coupling. The plasma frequency is Drude's, unscreened. All electrons are taken to have one mean free path λ, which isn't calculated. Correlations that make electrons heavier are left out."], "structure": {"cell": {"a": 3.695, "b": 3.826, "c": 3.917}, "sites": [["Nb", "1a", 0, 0, 0], ["Ni", "1g", 0, 0.5, 0.5], ["Ru", "1f", 0.5, 0.5, 0], ["Ir", "1d", 0.5, 0, 0.5]], "relaxed_in": "r²SCAN", "starting_structure": "a calculated one from the Alexandria database"}, "values": {"plasma_frequency_eV": 5.42, "rms_fermi_velocity_1e5_m_per_s": 5.28, "resistivity_times_mean_free_path_1e-16_ohm_m2": 9.65, "lowest_plasma_frequency_eV": 4.71, "highest_plasma_frequency_eV": 6.08, "resistivity_times_mean_free_path_along_best_axis_1e-16_ohm_m2": 7.74, "resistivity_times_mean_free_path_along_worst_axis_1e-16_ohm_m2": 12.7}, "ground_state": {"method": "r²SCAN", "program": "dft", "energy_above_hull_meV_per_atom": 7, "magnetic_order": "none"}, "notes_on_the_results": {"notes": ["The plasma frequency is 6.08 eV along c, 5.40 along b and 4.71 along a, with a root mean square of 5.42.", "The resistivity times λ is 7.74 × 10⁻¹⁶ Ω m² along c, 9.72 along b and 12.7 along a, with a harmonic mean of 9.65."]}, "run_times": {"this_property": ["r²SCAN single point with band energies, 3 runs (4 atoms, 784 k-points): from 14 s (bands at 320 k-points) to 27 s (bands at 588 k-points) on 4 vCPUs (Intel Xeon), summing to 59 s.", "BoltzTraP2, band interpolation and Boltzmann transport, 2 runs (4 atoms): 12 s (6 bands, 225 irreducible k-points) and 16 s (7 bands, 588 irreducible k-points) on 4 vCPUs (AMD EPYC).", "Together these used 5.8 vCPU-minutes."]}}